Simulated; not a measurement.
{"formula": "In2TeSe", "space_group": "P-6m2", "property": "quasiparticle band gap", "method": {"name": "G₀W₀ from r²SCAN, without phonons or spin–orbit coupling, but for the values that name the coupling", "program": "dft", "known_error": "In our tests on 16 semiconductors with heavy atoms, none an oxide, G₀W₀ from r²SCAN missed the measured band gap by 0.2 eV on average without spin–orbit coupling, and by 0.13 with it."}, "notes": ["For the gap with spin–orbit coupling, each band edge is moved as the coupling moves it in r²SCAN.", "The DFT code gives the quasiparticle levels, and our own scripts extrapolate them in plane waves and k-points and interpolate them onto a denser mesh of k-points."], "values": {"band_gap_eV": 0.9, "gap_type": "direct", "valence_top_at": "Γ", "conduction_bottom_at": "Γ", "least_direct_gap_eV": 0.9, "numerical_error_eV": 0.06, "quasiparticle_weight_at_valence_top": 0.75, "quasiparticle_weight_at_conduction_bottom": 0.76, "gap_between_the_same_states_in_r²SCAN_eV": 0.43, "gap_between_the_same_states_with_bare_exchange_eV": 4.8, "band_gap_with_spin_orbit_eV": 0.8, "least_direct_gap_with_spin_orbit_eV": 0.8}, "structure": {"cell": {"a": 4.169, "c": 17.249}, "sites": [["In", "2g", 0, 0, 0.0803], ["In", "2h", "1/3", "2/3", 0.419], ["Te", "2i", "2/3", "1/3", 0.1647], ["Se", "2g", 0, 0, 0.3504]], "relaxed_in": "r²SCAN+rVV10", "starting_structure": "a calculated one, made by putting other elements into a structure from the Materials Project or the Crystallography Open Database and relaxing it with the learned potential PET-OMat"}, "ground_state": {"method": "r²SCAN+rVV10", "program": "dft", "energy_above_hull_meV_per_atom": 19, "band_gap_eV": 0.4, "band_gap_with_spin_orbit_eV": 0.31, "magnetic_order": "none"}, "notes_on_the_results": {"notes": ["G₀W₀ starts from r²SCAN without rVV10, whose gap on this structure is 0.43 eV.", "On 72 k-points, with the screening and the empty bands cut off at 100 eV, G₀W₀'s gap is an unconverged 0.87 eV. Extrapolating the mesh, from 50 and 72 points, changes that by +0.04 eV. Extrapolating the basis, by runs with harder PAW files and cutoffs of up to 260 eV on a coarser mesh, and by a remainder that is fitted to higher cutoffs in small cells, changes it by −0.01 eV. The numerical error is about ±0.06 eV, mostly from the basis.", "With the coupling, r²SCAN's least direct gap is 0.33 eV. Its bands are taken not to be inverted, since the states on the gap's two sides don't exchange their weights on the elements."]}, "run_times": {"this_property": ["G₀W₀@r²SCAN quasiparticle energies with their ground state, 3 runs (8 atoms): from 25 s (50 k-points, 648 bands, 100 eV screening cutoff) to 63 s (72 k-points, 648 bands, 100 eV screening cutoff) on 16 vCPUs, summing to 2.2 min.", "G₀W₀@r²SCAN quasiparticle energies with their ground state, 3 runs (8 atoms, 4 k-points): from 7 s (648 bands, 100 eV screening cutoff) to 26 s (1,324 bands, 165 eV screening cutoff) on 4 vCPUs, summing to 55 s.", "r²SCAN+rVV10 single point with band energies (8 atoms, 128 k-points, bands at 18 k-points): 29 s on 4 vCPUs (Intel Xeon Platinum 8259CL).", "r²SCAN single point, 2 runs (8 atoms): 6 s (72 k-points) and 9 s (243 k-points) on 4 vCPUs (AMD EPYC 9R45).", "r²SCAN single point with band energies, 3 runs (8 atoms): from 7 s (98 k-points, bands at 7 k-points) to 49 s (128 k-points, bands at 78 k-points) on 4 vCPUs, summing to 67 s.", "r²SCAN+SOC single point with band energies (8 atoms, 98 k-points, with a search for the band edges over many further k-points): 29 s on 4 vCPUs (AMD EPYC 9R45).", "r²SCAN+SOC single point with band energies (8 atoms, 98 k-points, bands at 7 k-points): 13 s on 16 vCPUs (Intel Xeon 6975P-C).", "Together these used 52 vCPU-minutes."]}}